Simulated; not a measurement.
{"formula": "BaMnS3", "space_group": "Pnma", "property": "electric field gradients and quadrupole couplings", "method": {"name": "r²SCAN", "program": "dft", "known_error": "In our tests on 74 crystals, none a known magnet or with a U, 83 quadrupole couplings lay typically 10% from the measured ones, but small ones can be far off, and in four salts with nearly degenerate d orbitals Fe's Mössbauer splittings were mostly 1.6 to 3 times too large."}, "notes": ["The gradients are for atoms at rest. Vzz is the tensor's principal value of largest size. A coupling is the size of eQVzz/h, for the isotope's tabulated quadrupole moment Q (Stone, IAEA, INDC(NDS)-0833, 2021). A site's number counts its element's sites in the structure's order.", "The gradients are those of the magnetic state, whose order, uneven filling of the orbitals or slight distortion can give a site a gradient or an asymmetry that the structure's symmetry forbids. Where it makes a site's atoms differ, the largest is given. An NQR line leaves out the hyperfine field of that order, which would split it.", "The remaining notes are on the crystal's structure and ground state.", "r²SCAN can choose the wrong magnetic order, or give one to a crystal that really has none."], "caution": "The crystal's structure or ground state is in some doubt; see the notes after the results.", "structure": {"cell": {"a": 5.861, "b": 6.699, "c": 11.489}, "sites": [["Ba", "4c", 0.2414, 0.25, 0.0855], ["Mn", "4c", 0.0651, 0.25, 0.7502], ["S", "4c", 0.32, 0.25, 0.5905], ["S", "8d", 0.1811, 0.5131, 0.3308]], "relaxed_in": "r²SCAN", "starting_structure": "a calculated one from the Open Quantum Materials Database"}, "values": {"sites": {"Ba": {"Vzz_1e21_V_per_m2": 8.13, "asymmetry": 0.15, "isotope": "137Ba", "quadrupole_coupling_size_MHz": 46.4, "highest_NQR_line_MHz": 23.3}, "Mn": {"Vzz_1e21_V_per_m2": -1.05, "asymmetry": 0.17, "Vzz_axis": "along a", "isotope": "55Mn", "quadrupole_coupling_size_MHz": 8.37, "highest_NQR_line_MHz": 2.5}, "S1": {"Vzz_1e21_V_per_m2": -9.0, "asymmetry": 0.39, "isotope": "33S", "quadrupole_coupling_size_MHz": 15.1, "highest_NQR_line_MHz": 7.74}, "S2": {"Vzz_1e21_V_per_m2": -9.31, "asymmetry": 0.3, "isotope": "33S", "quadrupole_coupling_size_MHz": 15.6, "highest_NQR_line_MHz": 7.92}}}, "ground_state": {"method": "r²SCAN", "program": "dft", "energy_above_hull_meV_per_atom": 0, "magnetic_order": "antiferromagnetic"}, "notes_on_the_results": {"notes": ["By Löwdin's projections, Mn's d orbitals hold 5.42 electrons, and dxy + dx²−y² − (dxz + dyz)/2 − dz² is −0.03, with z along the axis of Vzz. These counts move charge from anions to cations, so they compare only between sites with like neighbours, and to about 0.03 electron. A positive imbalance makes Vzz more positive, but uneven p orbitals, which aren't counted, often outweigh it.", "The remaining notes are on the crystal's structure and ground state.", "Without a U, the gap in r²SCAN of a compound with moments on an open d shell can be several times too narrow."]}, "run_times": {"this_property": ["r²SCAN single point with electric field gradients (40 atoms, 48 k-points, spin-polarised): 47 s on 16 vCPUs (AMD EPYC).", "r²SCAN single point (40 atoms, 48 k-points, spin-polarised): 74 s on 16 vCPUs (AMD EPYC).", "Together these used 32 vCPU-minutes."]}}